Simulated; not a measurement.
{"formula": "K2Pt(NO2)4Br2", "space_group": "P2_1/c", "property": "band gap", "method": {"name": "HSE06, without phonons or spin–orbit coupling, but for the values that name the coupling", "program": "dft", "known_error": "We have no test on such crystals, and in our tests on nine compounds of Pd, Pt or Ir without moments, none an oxide, fluoride or chloride, HSE06 missed the measured gap by 0.3 eV on average, either way."}, "notes": ["If this gap lies between the filled and the empty d levels of Pt, excitations within that shell can absorb light far below it.", "HSE06's band edges were sought on its k-mesh, at points where the ground state's bands lie at or near their edges, and where its own levels pointed to a narrower gap. So a place that symmetry doesn't fix is usually taken from those bands, and is only rough.", "The change that spin–orbit coupling makes to the gap is from HSE06 made self-consistent with it.", "Coordinates of k are in the reciprocal axes of the conventional cell."], "structure": {"cell": {"a": 7.34, "b": 9.383, "c": 9.502, "beta": 118.53}, "sites": [["K", "4e", 0.322, 0.0365, 0.654], ["Pt", "2a", 0, 0, 0], ["N", "4e", 0.1161, 0.0332, 0.2466], ["N", "4e", 0.1517, 0.6965, 0.5339], ["Br", "4e", 0.2996, 0.1275, 0.0055], ["O", "4e", 0.0045, 0.5737, 0.2071], ["O", "4e", 0.055, 0.7051, 0.9451], ["O", "4e", 0.3, 0.0131, 0.3392], ["O", "4e", 0.331, 0.7102, 0.64]], "relaxed_in": "r²SCAN", "starting_structure": "a calculated one from the Materials Cloud three-dimensional crystals database, as copied in the data set Massive Atomic Diversity"}, "values": {"band_gap_eV": 3.11, "gap_type": "indirect", "valence_top_at": "zone-boundary point k = (0.5, 0, −0.5)", "conduction_bottom_at": "Γ", "least_direct_gap_eV": 3.26, "least_direct_gap_at": "near k = (0.4, 0.25, −0.3)", "band_gap_with_spin_orbit_eV": 3.07, "least_direct_gap_with_spin_orbit_eV": 3.23}, "ground_state": {"method": "r²SCAN", "program": "dft", "energy_above_hull_meV_per_atom": 21, "band_gap_eV": 2.2, "band_gap_with_spin_orbit_eV": 2.17, "magnetic_order": "none"}, "run_times": {"this_property": ["HSE06 single point with band energies (34 atoms, 20 k-points, bands at 6 k-points): 48 s on 32 vCPUs (AMD EPYC).", "HSE06 single point with band energies (34 atoms, 6 k-points, bands at 2 k-points): 28 s on 16 vCPUs (AMD EPYC).", "HSE06+SOC single point with band energies (34 atoms, 6 k-points, bands at 2 k-points): 2.3 min on 32 vCPUs (AMD EPYC).", "Together these used 1.8 vCPU-hours."]}}